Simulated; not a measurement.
{"formula": "Rb2Ag2PdCl6", "space_group": "C2/m", "property": "electric field gradients and quadrupole couplings", "method": {"name": "r²SCAN+rVV10", "program": "dft", "known_error": "In our tests on 74 crystals, 83 quadrupole couplings of various elements lay typically 10% from the measured ones, and within 25% four times in five, though small ones can be far off."}, "notes": ["The gradients are for atoms at rest. Vzz is the tensor's principal value of largest size. A coupling is the size of eQVzz/h, for the isotope's tabulated quadrupole moment Q (Stone, IAEA, INDC(NDS)-0833, 2021). A site's number counts its element's sites in the structure's order.", "The remaining notes are on the crystal's structure and ground state.", "r²SCAN+rVV10 puts Cu's and Ag's filled d levels too high, so such a compound's gap is typically 1 to 2 eV too narrow, and can close."], "caution": "Some of these results are doubtful; see the notes after them.", "structure": {"cell": {"a": 15.411, "b": 6.901, "c": 5.478, "beta": 97.57}, "sites": [["Rb", "4i", 0.1968, 0, 0.726], ["Ag", "4i", 0.4612, 0, 0.2425], ["Pd", "2a", 0, 0, 0], ["Cl", "4i", 0.3045, 0, 0.2655], ["Cl", "8j", 0.0795, 0.2327, 0.235]], "relaxed_in": "r²SCAN+rVV10", "starting_structure": "a calculated one from the Alexandria database"}, "values": {"sites": {"Rb": {"Vzz_1e21_V_per_m2": -3.2, "asymmetry": 0.76, "isotope": "87Rb", "quadrupole_coupling_size_MHz": 10.3, "highest_NQR_line_MHz": 5.65}, "Ag": {"Vzz_1e21_V_per_m2": 11.8, "asymmetry": 1.0}, "Pd": {"Vzz_1e21_V_per_m2": null}, "Cl1": {"Vzz_1e21_V_per_m2": 8.62, "asymmetry": 0.11, "Vzz_axis": "along a (towards a neighbouring Ag)", "isotope": "35Cl", "quadrupole_coupling_size_MHz": 17.0, "highest_NQR_line_MHz": 8.53}, "Cl2": {"Vzz_1e21_V_per_m2": 15.5, "asymmetry": 0.48, "Vzz_axis": "towards a neighbouring Pd", "isotope": "35Cl", "quadrupole_coupling_size_MHz": 30.7, "highest_NQR_line_MHz": 15.9}}}, "ground_state": {"method": "r²SCAN+rVV10", "program": "dft", "energy_above_hull_meV_per_atom": 30, "magnetic_order": "none"}, "notes_on_the_results": {"notes": ["In 10²¹ V/m², Vzz comes out as −14.7 (asymmetry 0.08) at Pd. That isn't given as a value, since it's what is left of large parts that cancel, on which our codes have disagreed.", "By Löwdin's projections, Cl1's p orbital along the axis of Vzz holds 1.81 electrons, and the two across it 1.95 each on average; Cl2's p orbital along the axis of Vzz holds 1.64 electrons, and the two across it 1.92 each on average. These counts move charge from anions to cations, so they compare only between sites with like neighbours, and to about 0.03 electron. In our tests such counts followed large changes of a gradient, but not always those of about 10%.", "Where the asymmetry is near 1, Vzz's sign and axis say little."]}, "run_times": {"this_property": ["r²SCAN+rVV10 single point with electric field gradients (11 atoms, 147 k-points): 10 s on 16 vCPUs (Intel Xeon).", "r²SCAN+rVV10 single point (11 atoms, 147 k-points): 7 s on 16 vCPUs (Intel Xeon).", "Together these used 4.5 vCPU-minutes."]}}